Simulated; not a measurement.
{"formula": "GaAl3N4", "space_group": "Pm", "property": "band gap", "method": {"name": "HSE06, without phonons or spin–orbit coupling, but for the values that name the coupling", "program": "dft"}, "structure": {"cell": {"a": 5.038, "b": 3.125, "c": 5.41, "beta": 90.04}, "sites": [["Ga", "1a", 0, 0, 0], ["Al", "1a", 0.4985, 0, 0.3346], ["Al", "1b", 0.4988, 0.5, 0.8313], ["Al", "1b", 0.9993, 0.5, 0.4989], ["N", "1a", 0.3889, 0, 0.9999], ["N", "1a", 0.8762, 0, 0.3403], ["N", "1b", 0.3769, 0.5, 0.4991], ["N", "1b", 0.8742, 0.5, 0.8255]], "relaxed_in": "r²SCAN", "starting_structure": "a calculated one from the Materials Project"}, "values": {"band_gap_eV": 4.93, "gap_type": "direct", "valence_top_at": "Γ", "conduction_bottom_at": "Γ", "least_direct_gap_eV": 4.93, "band_gap_with_spin_orbit_eV": 4.92}, "measured": ["Measured on Al0.75Ga0.25N (alloy, wurtzite, P63mc): band gap 5.25 eV (film, 300 K, deep-UV photoluminescence).", "Measured on Al3GaN4 (alloy, P63mc): band gap 5.2 eV (film, doped, 295 K, photoluminescence)."], "ground_state": {"method": "r²SCAN", "program": "dft", "energy_above_hull_meV_per_atom": 4, "band_gap_eV": 4.15, "magnetic_order": "none"}, "notes_on_the_results": {"notes": ["The gap with spin–orbit coupling is HSE06's, less the 0.01 eV that the coupling takes from the gap in r²SCAN on this structure."], "on_the_method": {"known_error": "In our tests on crystals other than halides to which it gave 4 to 6 eV, HSE06 missed 14 measured band gaps by 0.4 eV on average, nearly always too narrow, and 28 edges of absorption by as much, either way."}}, "run_times": {"this_property": ["HSE06 single point with band energies (8 atoms, 72 k-points, bands at 2 k-points): 21 s on 16 vCPUs (AMD EPYC).", "r²SCAN+SOC single point with band energies (8 atoms, 108 k-points, with a search for the band edges): 22 s on 16 vCPUs (AMD EPYC).", "Together these used 11 vCPU-minutes.", "Of these, the runs added for a study of the band edges with spin–orbit coupling used 5.9 vCPU-minutes."]}}